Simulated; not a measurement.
{"formula": "CaEuNCl", "space_group": "R3m", "property": "Mössbauer parameters", "of": {"nucleus": "151Eu"}, "method": {"name": "r²SCAN", "program": "dft", "known_error": "In our tests its isomer shifts missed 26 measured ones by 1.3 mm/s on average, of a range of 14."}, "notes": ["The parameters are for atoms at rest. Velocities are for the γ ray of 21.54 keV. The coupling is eQVzz, for the ground level's tabulated quadrupole moment Q of +903 mb (Stone, IAEA, INDC(NDS)-0833, 2021).", "The isomer shift is against EuF₃, from the density at the nucleus by a straight line that is fitted to the measured shifts of 26 sites. It spreads the shifts of Eu(II) about half as widely again as they are measured. For Eu(III) it has held only in oxides and a fluoride. Beside Cl and Br, r²SCAN left that ion partly divalent, and its shift 4 mm/s too low. We haven't compared this nucleus's calculated couplings with measured ones.", "Spin–orbit coupling is left out, which can move the gradients at and beside Eu. In our tests it moved some heavy elements' by next to nothing, and Bi's in Bi₂Se₃ by over half.", "The gradients are those of the magnetic state, whose order, uneven filling of the orbitals or slight distortion can give a site a gradient or an asymmetry that the structure's symmetry forbids.", "The remaining notes are on the crystal's structure and ground state.", "r²SCAN can make the volume of a compound of divalent Eu 5% too small.", "r²SCAN puts europium's filled 4f states too high, so the real gap may be much wider than r²SCAN's.", "r²SCAN can choose the wrong magnetic order, or give one to a crystal that really has none."], "values": {"sites": {"Eu": {"isomer_shift_mm_per_s": -8.1, "quadrupole_coupling_mm_per_s": 4.73, "Vzz_1e21_V_per_m2": 3.76, "asymmetry": 0, "Vzz_axis": "along c"}}}, "structure": {"cell": {"a": 3.69, "c": 20.38}, "sites": [["Ca", "3a", 0, 0, 0], ["Eu", "3a", 0, 0, 0.4598], ["N", "3a", 0, 0, 0.7288], ["Cl", "3a", 0, 0, 0.2362]], "relaxed_in": "r²SCAN", "starting_structure": "a calculated one from the Open Quantum Materials Database"}, "ground_state": {"method": "r²SCAN", "program": "dft", "energy_above_hull_meV_per_atom": 10, "magnetic_order": "ferromagnetic"}, "notes_on_the_results": {"notes": ["No hyperfine field is given, since in our tests at Eu and Gd its contact part was 3 to 8 times the whole measured field."]}, "run_times": {"this_property": ["r²SCAN single point with electric field gradients (4 atoms, 512 k-points, spin-polarised): 42 s on 4 vCPUs (Intel Xeon)."]}}